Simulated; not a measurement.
{"material": "amorphous Dy₀.₇Ta₀.₃O₁.₅₄N₀.₁₇ on GaAs", "family": "amorphous insulators on silicon, germanium and other cubic channels", "design": {"channel": "GaAs", "host": "Dy", "guest": "Ta", "share": 0.3, "nitrogen": 0.1}, "what": "one cell of amorphous Dy₀.₇Ta₀.₃O₁.₅₄N₀.₁₇", "formula": "Dy25Ta11N6O56", "method": "Quenched from the melt with the learned potential PET-MAD, which also gave the vibrations, and relaxed with its cell in r²SCAN (our DFT code). The gap with vibrations is from one snapshot, so its difference from the gap at rest is noisy. A gap is at Γ. It passes over one filled level for every 20 anions, and up to as many empty ones that are spread over fewer than ten atoms. The optical permittivity is from r²SCAN in VASP.", "check_against_measurements": {"summary": "This method failed its check, against internal photoemission from one group on 12 channels and photoemission from seven groups on silicon. Between channels, a change in the insulator's conduction edge over the channel's valence edge was 0.68 eV off (root mean square), where 0.5 was allowed and predicting no change gives 0.70. A change of insulator was 0.69 eV off for electrons, against 0.64, and 0.87 for holes, against 0.92. Without silica, both were about twice as far off as predicting no change. Against internal photoemission, the conduction edges of insulators other than silica lay 0.5 eV too low on silicon, on average, and 0.5 eV too high on germanium. Barriers for holes were 0.7 eV too high on average, and Al₂O₃'s and HfO₂'s on silicon 0.9 to 2.3 eV too high. Nine of the alloy channels weren't compared, SiGe among them. The channel's gap, which the barrier for electrons subtracts, is unchecked, as are the density, the permittivity and the bonds.", "properties": {}}, "known_limit": "Where our DFT code holds a lanthanide's 4f shell in the core, it uses pslibrary's PAW files with an added f projector. That projector was set by agreement with VASP, so a repeat in VASP isn't wholly independent.", "caveats": ["The learned potential treated Dy as Y. DFT has Dy with its 4f shell in the core, so the edges leave out any 4f levels.", "By our own rule, a cell is partly crystallised if its cations' strongest Bragg peak is over half a perfect crystal's. Glassy ones have 0.15 to 0.4 of it, and some lie between.", "The hybrid's gaps of these glasses can miss those of real films by about 2 eV either way. Silica's is 9.9 eV against a measured 8.9 (Afanas'ev and Stesmans, 2000)."], "quench_ps": 13.8, "partly_crystallised": false, "density_g_cm3": 8.216, "optical_permittivity_zz": 4.113, "gap_ev": {"r2scan": 3.814, "hse06": 4.644, "dielectric_dependent_pbe0": 5.329, "dielectric_dependent_pbe0_with_vibrations": 5.106}, "cations": {"Dy": {"anions_around": 6.44, "median_bond_angstrom": 2.306}, "Ta": {"anions_around": 5.455, "median_bond_angstrom": 1.962}}, "largest_force_left_ev_angstrom": 0.403, "structure_from_learned_potential": {"lattice_angstrom": [[11.395, 0.0, 0.0], [0.0, 11.395, 0.0], [0.0, 0.0, 11.395]], "sites_fractional": [["N", 0.7027, 0.9652, 0.5137], ["Dy", 0.0719, 0.8688, 0.2664], ["Dy", 0.5834, 0.8837, 0.1499], ["Dy", 0.38, 0.3757, 0.241], ["O", 0.5704, 0.0838, 0.0938], ["O", 0.136, 0.6754, 0.0002], ["Ta", 0.4736, 0.0096, 0.9273], ["Dy", 0.7306, 0.1185, 0.9278], ["Dy", 0.8992, 0.0363, 0.6435], ["Ta", 0.6045, 0.3095, 0.442], ["O", 0.6337, 0.9348, 0.9431], ["O", 0.2394, 0.8209, 0.8216], ["Dy", 0.8007, 0.0516, 0.3623], ["Ta", 0.4283, 0.5495, 0.7848], ["O", 0.9797, 0.3685, 0.3701], ["O", 0.3249, 0.1957, 0.7587], ["O", 0.9507, 0.7879, 0.1335], ["O", 0.7486, 0.249, 0.0823], ["Dy", 0.3475, 0.475, 0.5193], ["O", 0.2297, 0.0944, 0.264], ["Dy", 0.6294, 0.5812, 0.5091], ["Dy", 0.8946, 0.3524, 0.1912], ["O", 0.9623, 0.8554, 0.6006], ["O", 0.4287, 0.878, 0.0254], ["N", 0.7099, 0.3865, 0.5495], ["Ta", 0.207, 0.2046, 0.6507], ["O", 0.0383, 0.2327, 0.9404], ["O", 0.9718, 0.7148, 0.3823], ["N", 0.5079, 0.4896, 0.6553], ["Dy", 0.3851, 0.0758, 0.3872], ["O", 0.3025, 0.607, 0.675], ["O", 0.7936, 0.2833, 0.8318], ["Ta", 0.6128, 0.2222, 0.1769], ["O", 0.5226, 0.4374, 0.8886], ["O", 0.025, 0.2153, 0.1904], ["O", 0.5222, 0.737, 0.5476], ["Dy", 0.7999, 0.7183, 0.2513], ["O", 0.9886, 0.0098, 0.3495], ["O", 0.0348, 0.5441, 0.5374], ["N", 0.2505, 0.8002, 0.2235], ["O", 0.2755, 0.623, 0.4114], ["Dy", 0.0995, 0.5156, 0.3494], ["O", 0.2405, 0.3878, 0.3692], ["O", 0.2802, 0.3184, 0.0754], ["O", 0.3382, 0.0957, 0.9775], ["Dy", 0.6778, 0.7492, 0.8876], ["O", 0.6993, 0.7276, 0.408], ["O", 0.0685, 0.1325, 0.691], ["Dy", 0.6718, 0.5022, 0.0462], ["O", 0.2935, 0.4588, 0.8578], ["O", 0.8731, 0.7674, 0.9188], ["Ta", 0.9566, 0.8949, 0.9896], ["O", 0.475, 0.2175, 0.2909], ["O", 0.2048, 0.878, 0.6007], ["O", 0.9042, 0.1684, 0.505], ["O", 0.8601, 0.0122, 0.0237], ["O", 0.4905, 0.7, 0.8151], ["O", 0.0522, 0.4991, 0.1623], ["Dy", 0.2469, 0.8232, 0.0215], ["O", 0.502, 0.7477, 0.2843], ["O", 0.2073, 0.3675, 0.6184], ["N", 0.5103, 0.445, 0.3995], ["O", 0.4574, 0.9549, 0.7732], ["O", 0.0496, 0.6871, 0.707], ["Dy", 0.1318, 0.5114, 0.727], ["Dy", 0.0843, 0.1786, 0.365], ["Dy", 0.6699, 0.4153, 0.7551], ["Ta", 0.3509, 0.6849, 0.2763], ["O", 0.104, 0.9492, 0.0654], ["Dy", 0.1673, 0.1485, 0.0845], ["Ta", 0.9444, 0.3459, 0.8793], ["O", 0.7217, 0.5615, 0.8656], ["Dy", 0.9018, 0.3561, 0.5408], ["O", 0.5466, 0.159, 0.866], ["Dy", 0.5789, 0.0588, 0.6501], ["O", 0.341, 0.5602, 0.1631], ["Dy", 0.9532, 0.6082, 0.0232], ["O", 0.7982, 0.5362, 0.1907], ["O", 0.5427, 0.3633, 0.1197], ["Dy", 0.3948, 0.2842, 0.9167], ["N", 0.7117, 0.2365, 0.3179], ["O", 0.6631, 0.7037, 0.0717], ["O", 0.5291, 0.9678, 0.3195], ["O", 0.7455, 0.904, 0.2502], ["O", 0.2402, 0.1423, 0.5045], ["O", 0.4579, 0.9489, 0.5333], ["Ta", 0.1094, 0.8419, 0.7249], ["O", 0.8102, 0.6296, 0.5951], ["O", 0.7482, 0.0559, 0.7469], ["O", 0.865, 0.4293, 0.005], ["Dy", 0.383, 0.8121, 0.6613], ["Ta", 0.5911, 0.8631, 0.4415], ["Dy", 0.2022, 0.4955, 0.033], ["O", 0.0519, 0.484, 0.9013], ["O", 0.5169, 0.1977, 0.53], ["O", 0.9767, 0.3825, 0.7169], ["O", 0.0155, 0.9386, 0.8295], ["Ta", 0.9498, 0.6913, 0.551]]}, "structure_after_r2scan": {"lattice_angstrom": [[11.29, -0.303, 0.008], [-0.303, 11.05, -0.125], [0.008, -0.125, 11.405]], "sites_fractional": [["N", 0.7306, 0.0189, 0.4646], ["Dy", 0.1107, 0.9077, 0.2898], ["Dy", 0.579, 0.8647, 0.1148], ["Dy", 0.3852, 0.3865, 0.2424], ["O", 0.5644, 0.0705, 0.0537], ["O", 0.1418, 0.7021, 0.0274], ["Ta", 0.4774, 0.0065, 0.9009], ["Dy", 0.7445, 0.101, 0.92], ["Dy", 0.8984, 0.0369, 0.5805], ["Ta", 0.5979, 0.2974, 0.4412], ["O", 0.6373, 0.9242, 0.9065], ["O", 0.2525, 0.839, 0.7919], ["Dy", 0.8299, 0.0697, 0.2723], ["Ta", 0.4337, 0.5517, 0.7811], ["O", 0.958, 0.3756, 0.3807], ["O", 0.2675, 0.2124, 0.7751], ["O", 0.9624, 0.7906, 0.1697], ["O", 0.756, 0.2038, 0.1019], ["Dy", 0.3354, 0.4806, 0.5183], ["O", 0.208, 0.0946, 0.2747], ["Dy", 0.6119, 0.5781, 0.5282], ["Dy", 0.8673, 0.3565, 0.2051], ["O", 0.9466, 0.853, 0.6161], ["O", 0.4258, 0.8639, 0.9902], ["N", 0.6997, 0.3581, 0.5652], ["Ta", 0.1704, 0.2013, 0.6452], ["O", 0.0202, 0.2246, 0.9536], ["O", 0.9782, 0.7043, 0.403], ["N", 0.4876, 0.4582, 0.6599], ["Dy", 0.3769, 0.0543, 0.3769], ["O", 0.306, 0.6097, 0.6801], ["O", 0.7905, 0.2788, 0.8431], ["Ta", 0.5956, 0.1956, 0.1779], ["O", 0.5098, 0.442, 0.8974], ["O", 0.991, 0.2016, 0.2101], ["O", 0.4512, 0.6751, 0.4869], ["Dy", 0.816, 0.7191, 0.2909], ["O", 0.9798, 0.0227, 0.3815], ["O", 0.0407, 0.5389, 0.5549], ["N", 0.3004, 0.854, 0.3087], ["O", 0.2481, 0.6226, 0.4188], ["Dy", 0.0922, 0.5262, 0.3552], ["O", 0.2278, 0.3786, 0.3601], ["O", 0.2731, 0.325, 0.0794], ["O", 0.3353, 0.0781, 0.9597], ["Dy", 0.6959, 0.7359, 0.8571], ["O", 0.6987, 0.748, 0.4414], ["O", 0.0813, 0.0468, 0.6919], ["Dy", 0.661, 0.5031, 0.0314], ["O", 0.2904, 0.4806, 0.8713], ["O", 0.8738, 0.7535, 0.9478], ["Ta", 0.9623, 0.884, 0.0224], ["O", 0.4533, 0.2108, 0.2776], ["O", 0.201, 0.864, 0.5748], ["O", 0.0063, 0.2148, 0.5599], ["O", 0.8581, 0.0015, 0.0475], ["O", 0.526, 0.6998, 0.7511], ["O", 0.0544, 0.4938, 0.1704], ["Dy", 0.2352, 0.867, 0.9798], ["O", 0.531, 0.7606, 0.2735], ["O", 0.1976, 0.3728, 0.6194], ["N", 0.5116, 0.4385, 0.4034], ["O", 0.463, 0.9587, 0.7408], ["O", 0.0504, 0.6997, 0.7172], ["Dy", 0.135, 0.5214, 0.7438], ["Dy", 0.0943, 0.2158, 0.3796], ["Dy", 0.6422, 0.3682, 0.7625], ["Ta", 0.3727, 0.7072, 0.326], ["O", 0.1096, 0.9615, 0.1008], ["Dy", 0.1413, 0.1633, 0.0966], ["Ta", 0.9401, 0.3495, 0.8951], ["O", 0.7179, 0.537, 0.8468], ["Dy", 0.9017, 0.3828, 0.5626], ["O", 0.5516, 0.1704, 0.8379], ["Dy", 0.5962, 0.0596, 0.6316], ["O", 0.341, 0.5843, 0.1973], ["Dy", 0.9546, 0.6058, 0.053], ["O", 0.7941, 0.5539, 0.1915], ["O", 0.5484, 0.3436, 0.1134], ["Dy", 0.3751, 0.2843, 0.9171], ["N", 0.7048, 0.2441, 0.313], ["O", 0.6314, 0.6928, 0.0272], ["O", 0.5556, 0.0096, 0.2768], ["O", 0.7412, 0.8881, 0.2432], ["O", 0.2434, 0.1435, 0.5133], ["O", 0.4962, 0.9221, 0.5041], ["Ta", 0.1114, 0.8759, 0.7106], ["O", 0.8116, 0.5978, 0.5936], ["O", 0.7679, 0.0552, 0.7212], ["O", 0.8508, 0.4274, 0.0192], ["Dy", 0.3776, 0.8019, 0.6329], ["Ta", 0.6259, 0.8999, 0.3945], ["Dy", 0.2136, 0.5236, 0.0498], ["O", 0.0521, 0.4932, 0.9234], ["O", 0.5006, 0.1735, 0.5114], ["O", 0.9841, 0.3788, 0.7372], ["O", 0.055, 0.9118, 0.8845], ["Ta", 0.953, 0.6829, 0.5692]]}, "run_times": ["r²SCAN and HSE06 on the channel's crystal in our DFT code (8 atoms): 46 s on 16 vCPUs (Intel Xeon).", "melt, quench and vibrations of the glass with PET-MAD, 6 runs (98 atoms): 802 to 1,254 s each on 4 vCPUs (Intel Xeon).", "r²SCAN relaxation of the glass in our DFT code, 6 runs (98 atoms): 187 to 1,142 s each on 16 vCPUs (AMD EPYC, Intel Xeon).", "levels of the glass in our DFT code, once with HSE06 and twice with dielectric-dependent PBE0, 6 runs (98 atoms): 209 to 432 s each on 16 vCPUs (AMD EPYC, Intel Xeon).", "melt and quench of the insulator on the channel with PET-MAD, 10 runs (227 atoms): 581 to 1,130 s each on 16 vCPUs (AMD EPYC, Intel Xeon).", "r²SCAN relaxation of the stack in our DFT code, 10 runs (227 atoms): 309 to 1,082 s each on 16 vCPUs (AMD EPYC, Intel Xeon)."]}